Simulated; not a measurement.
{"material": "amorphous Al₀.₉Ga₀.₁O₁.₅ on InGaP₂", "family": "amorphous insulators on silicon, germanium and other cubic channels", "design": {"channel": "InGaP2", "host": "Al", "guest": "Ga", "share": 0.1, "nitrogen": 0}, "what": "one periodic stack of amorphous Al₀.₉Ga₀.₁O₁.₅ and InGaP₂(001), with two interfaces", "formula": "Al56Ga30In24O105P40", "method": "A stack is periodic, with two abrupt interfaces on InGaP₂(001), and has no native oxide, interlayer, hydrogen or fixed charge. Both of the channel's faces end in Ga and In. The insulator has just enough extra anions to take the electrons of the faces' cut bonds. The channel is an unstrained, ordered cell of eight atoms, and not a random alloy. The insulator was melted and quenched between the faces by the learned potential PET-MAD, with every mass set to 25 u, under restraints that keep the channel whole, its back bonds free of anions, the anions apart and the film unpolarised. Then r²SCAN relaxed it for up to about eight steps at one k-point, with the channel's inner planes held, and lined up the two sides by the potentials at their atoms. The insulator's edges are medians over 6 cells of the glass alone, which PET-MAD quenched and r²SCAN relaxed. They are from PBE0 with 1/ε∞ of exact exchange, in one snapshot of PET-MAD's zero-point and 300 K vibrations. The channel's edges are HSE06's at r²SCAN's lattice, with the valence edge raised as spin–orbit coupling raises r²SCAN's. The code is our DFT code, but for the channel's lattice and spin–orbit shift and the glass's ε∞, which are VASP's.", "check_against_measurements": {"summary": "This method failed its check, against internal photoemission from one group on 12 channels and photoemission from seven groups on silicon. Between channels, a change in the insulator's conduction edge over the channel's valence edge was 0.68 eV off (root mean square), where 0.5 was allowed and predicting no change gives 0.70. A change of insulator was 0.69 eV off for electrons, against 0.64, and 0.87 for holes, against 0.92. Without silica, both were about twice as far off as predicting no change. Against internal photoemission, the conduction edges of insulators other than silica lay 0.5 eV too low on silicon, on average, and 0.5 eV too high on germanium. Barriers for holes were 0.7 eV too high on average, and Al₂O₃'s and HfO₂'s on silicon 0.9 to 2.3 eV too high. Nine of the alloy channels weren't compared, SiGe among them. The channel's gap, which the barrier for electrons subtracts, is unchecked, as are the density, the permittivity and the bonds.", "properties": {}}, "caveats": ["The potential feels no long-range field, and it sets where the ions near the interface end up, and so the interface's dipole. Melting eight pairs again in r²SCAN moved their mean barriers by up to 0.7 eV, and the standard errors leave that out.", "A stack has a gap if r²SCAN gives it over 0.3 eV at its one k-point. The others are averaged in, and the mean is unsound if they are the majority.", "By our own rule, a cell is partly crystallised if its cations' strongest Bragg peak is over half a perfect crystal's. Glassy ones have 0.15 to 0.4 of it, and some lie between.", "The hybrid's gaps of these glasses can miss those of real films by about 2 eV either way. Silica's is 9.9 eV against a measured 8.9 (Afanas'ev and Stesmans, 2000)."], "this_stack": {"electron_barrier_ev": 1.847, "hole_barrier_ev": 3.209, "r2scan_gap_at_one_k_point_ev": 1.848}, "mean_of_all_stacks": {"electron_barrier_ev": 1.693, "hole_barrier_ev": 3.363, "percent_with_a_gap": 100.0}, "partly_crystallised": false, "strongest_bragg_peak_of_the_cations": 0.223, "mean_atom_of_the_channel_faces": {"bonds_to_insulator_anions": 2.188, "bonds_to_insulator_cations": 0.375, "bonds_along_the_face": 0.0, "share_with_under_four_bonds": 0.0}, "largest_force_left_ev_angstrom": 0.088, "quench_ps": 13.8, "structure_from_learned_potential": {"lattice_angstrom": [[11.355, 0.0, 0.0], [0.0, 11.355, 0.0], [0.0, 0.0, 31.649]], "sites_fractional": [["Ga", 0.9958, 0.9871, 0.4392], ["In", 0.2845, 0.2517, 0.4666], ["Ga", 0.0055, 0.4979, 0.4393], ["In", 0.2468, 0.7383, 0.4476], ["Ga", 0.5199, 0.9929, 0.4384], ["In", 0.7602, 0.2645, 0.4515], ["Ga", 0.5035, 0.4766, 0.4495], ["In", 0.7594, 0.7664, 0.4526], ["P", 0.1291, 0.3581, 0.4082], ["P", 0.3935, 0.1365, 0.4057], ["P", 0.1214, 0.8694, 0.4008], ["P", 0.3848, 0.6113, 0.4064], ["P", 0.6192, 0.3683, 0.4019], ["P", 0.8851, 0.132, 0.404], ["P", 0.6267, 0.8602, 0.3986], ["P", 0.8852, 0.6332, 0.4038], ["Ga", 0.0053, 0.252, 0.3595], ["In", 0.2582, 0.0086, 0.3605], ["Ga", 0.9991, 0.7503, 0.3574], ["In", 0.2464, 0.4935, 0.36], ["Ga", 0.5004, 0.251, 0.3579], ["In", 0.7528, 0.0027, 0.3582], ["Ga", 0.4976, 0.7421, 0.3593], ["In", 0.751, 0.5038, 0.3596], ["P", 0.1144, 0.125, 0.3139], ["P", 0.3856, 0.375, 0.3139], ["P", 0.1144, 0.625, 0.3139], ["P", 0.3856, 0.875, 0.3139], ["P", 0.6144, 0.125, 0.3139], ["P", 0.8856, 0.375, 0.3139], ["P", 0.6144, 0.625, 0.3139], ["P", 0.8856, 0.875, 0.3139], ["Ga", 0.0, 0.0, 0.2691], ["In", 0.25, 0.25, 0.2691], ["Ga", 0.0, 0.5, 0.2691], ["In", 0.25, 0.75, 0.2691], ["Ga", 0.5, 0.0, 0.2691], ["In", 0.75, 0.25, 0.2691], ["Ga", 0.5, 0.5, 0.2691], ["In", 0.75, 0.75, 0.2691], ["P", 0.1144, 0.375, 0.2242], ["P", 0.3856, 0.125, 0.2242], ["P", 0.1144, 0.875, 0.2242], ["P", 0.3856, 0.625, 0.2242], ["P", 0.6144, 0.375, 0.2242], ["P", 0.8856, 0.125, 0.2242], ["P", 0.6144, 0.875, 0.2242], ["P", 0.8856, 0.625, 0.2242], ["Ga", 0.0, 0.25, 0.1794], ["In", 0.25, 0.0, 0.1794], ["Ga", 0.0, 0.75, 0.1794], ["In", 0.25, 0.5, 0.1794], ["Ga", 0.5, 0.25, 0.1794], ["In", 0.75, 0.0, 0.1794], ["Ga", 0.5, 0.75, 0.1794], ["In", 0.75, 0.5, 0.1794], ["P", 0.1144, 0.125, 0.1345], ["P", 0.3856, 0.375, 0.1345], ["P", 0.1144, 0.625, 0.1345], ["P", 0.3856, 0.875, 0.1345], ["P", 0.6144, 0.125, 0.1345], ["P", 0.8856, 0.375, 0.1345], ["P", 0.6144, 0.625, 0.1345], ["P", 0.8856, 0.875, 0.1345], ["Ga", 0.9998, 0.0016, 0.0926], ["In", 0.25, 0.2494, 0.0892], ["Ga", 0.0002, 0.5002, 0.0894], ["In", 0.2495, 0.7528, 0.0886], ["Ga", 0.4957, 0.0055, 0.09], ["In", 0.7465, 0.2547, 0.0894], ["Ga", 0.4984, 0.5061, 0.0915], ["In", 0.7481, 0.7524, 0.0875], ["P", 0.1289, 0.3886, 0.0448], ["P", 0.3704, 0.1119, 0.041], ["P", 0.1058, 0.8802, 0.0468], ["P", 0.3948, 0.6339, 0.0448], ["P", 0.6112, 0.3857, 0.047], ["P", 0.8967, 0.1345, 0.0484], ["P", 0.6253, 0.9065, 0.0445], ["P", 0.8742, 0.6086, 0.0449], ["Ga", 0.011, 0.2603, 0.0053], ["In", 0.2084, 0.0087, 0.9927], ["Ga", 0.9911, 0.7419, 0.0078], ["In", 0.2673, 0.5048, 0.9965], ["Ga", 0.4749, 0.2676, 0.0115], ["In", 0.7977, 0.0011, 0.9987], ["Ga", 0.5252, 0.7622, 0.0073], ["In", 0.7166, 0.518, 0.9906], ["Al", 0.2162, 0.592, 0.604], ["O", 0.394, 0.0774, 0.8335], ["Al", 0.1339, 0.6173, 0.705], ["O", 0.2156, 0.8732, 0.9474], ["Al", 0.6314, 0.2222, 0.7251], ["O", 0.8773, 0.0598, 0.6172], ["O", 0.6698, 0.9835, 0.5708], ["Al", 0.0327, 0.0123, 0.6023], ["Ga", 0.6118, 0.1272, 0.9298], ["O", 0.4229, 0.9149, 0.5478], ["O", 0.918, 0.6022, 0.5263], ["O", 0.6697, 0.6985, 0.9908], ["Al", 0.3372, 0.9426, 0.502], ["Al", 0.2114, 0.9029, 0.8897], ["O", 0.8769, 0.842, 0.9784], ["O", 0.1387, 0.5114, 0.749], ["O", 0.9357, 0.1165, 0.7979], ["Al", 0.1767, 0.9743, 0.6892], ["Al", 0.0708, 0.6133, 0.5244], ["Al", 0.6632, 0.1043, 0.526], ["Al", 0.113, 0.6527, 0.8474], ["O", 0.5307, 0.6565, 0.8813], ["O", 0.6074, 0.5511, 0.6227], ["Al", 0.3287, 0.2181, 0.7017], ["Al", 0.7334, 0.4649, 0.7677], ["Al", 0.11, 0.3598, 0.5613], ["O", 0.8221, 0.1184, 0.5278], ["O", 0.1659, 0.3323, 0.6102], ["Al", 0.962, 0.3797, 0.9215], ["O", 0.8993, 0.9044, 0.5617], ["O", 0.8243, 0.998, 0.8595], ["Al", 0.719, 0.8856, 0.8647], ["Al", 0.5259, 0.1997, 0.6543], ["O", 0.6131, 0.3621, 0.7477], ["Al", 0.4935, 0.4174, 0.7797], ["O", 0.3718, 0.3567, 0.9762], ["Ga", 0.8691, 0.0056, 0.7579], ["O", 0.4915, 0.0195, 0.9244], ["Al", 0.1407, 0.1109, 0.5299], ["Al", 0.8619, 0.6291, 0.8748], ["O", 0.2398, 0.2671, 0.8419], ["Al", 0.4333, 0.9248, 0.8264], ["O", 0.0158, 0.3518, 0.8277], ["O", 0.0348, 0.1474, 0.5726], ["O", 0.8809, 0.4091, 0.4683], ["O", 0.3646, 0.886, 0.8768], ["O", 0.5805, 0.2521, 0.9649], ["O", 0.1906, 0.1324, 0.691], ["Al", 0.2045, 0.3713, 0.7465], ["O", 0.1533, 0.7447, 0.8898], ["Al", 0.5187, 0.0023, 0.5824], ["O", 0.097, 0.1502, 0.9708], ["Al", 0.956, 0.2705, 0.7867], ["Al", 0.8054, 0.3594, 0.6679], ["Al", 0.1136, 0.1672, 0.9143], ["O", 0.5611, 0.4126, 0.8805], ["Al", 0.3161, 0.832, 0.7353], ["Al", 0.6116, 0.5457, 0.8554], ["O", 0.962, 0.8875, 0.796], ["O", 0.5211, 0.1446, 0.5519], ["Al", 0.6356, 0.626, 0.5247], ["O", 0.4336, 0.36, 0.4895], ["Ga", 0.8345, 0.083, 0.6749], ["O", 0.6655, 0.2663, 0.5079], ["Al", 0.1201, 0.8646, 0.7922], ["O", 0.2543, 0.3612, 0.6944], ["O", 0.483, 0.286, 0.8106], ["Al", 0.8269, 0.1397, 0.8907], ["O", 0.88, 0.9017, 0.4708], ["O", 0.821, 0.6459, 0.9278], ["Al", 0.4244, 0.7774, 0.5756], ["Al", 0.8585, 0.7502, 0.7963], ["O", 0.5459, 0.5161, 0.9556], ["O", 0.9655, 0.6717, 0.8338], ["O", 0.9519, 0.3576, 0.5545], ["Al", 0.0428, 0.1899, 0.7015], ["O", 0.5371, 0.387, 0.5744], ["O", 0.1555, 0.5843, 0.6526], ["O", 0.8066, 0.4831, 0.632], ["O", 0.4864, 0.1737, 0.7101], ["O", 0.4694, 0.7772, 0.9513], ["O", 0.0598, 0.2841, 0.7452], ["O", 0.8585, 0.2972, 0.8894], ["O", 0.1799, 0.7239, 0.8032], ["Al", 0.3437, 0.2106, 0.8091], ["Al", 0.6914, 0.4228, 0.5945], ["O", 0.2755, 0.7323, 0.5857], ["Al", 0.3808, 0.0903, 0.8909], ["Ga", 0.8566, 0.454, 0.523], ["O", 0.0486, 0.7419, 0.555], ["O", 0.172, 0.9094, 0.7422], ["Al", 0.4838, 0.5243, 0.5921], ["O", 0.4009, 0.8932, 0.4563], ["Al", 0.7394, 0.6287, 0.6353], ["Ga", 0.8818, 0.2102, 0.5743], ["O", 0.6264, 0.0415, 0.4776], ["O", 0.9937, 0.6727, 0.7128], ["O", 0.1931, 0.5228, 0.8387], ["Al", 0.8739, 0.4058, 0.848], ["O", 0.7861, 0.8607, 0.7527], ["O", 0.7585, 0.9325, 0.6624], ["Al", 0.4749, 0.9184, 0.665], ["O", 0.7927, 0.7449, 0.6017], ["O", 0.5979, 0.5845, 0.4747], ["Ga", 0.4915, 0.3695, 0.9341], ["O", 0.7515, 0.6888, 0.6864], ["O", 0.4419, 0.2326, 0.8973], ["O", 0.1069, 0.3241, 0.9086], ["O", 0.3513, 0.4727, 0.7725], ["O", 0.7386, 0.7422, 0.5183], ["Al", 0.8594, 0.6078, 0.7171], ["O", 0.9664, 0.0521, 0.7122], ["O", 0.6776, 0.8588, 0.9189], ["O", 0.821, 0.3557, 0.7956], ["O", 0.9212, 0.3602, 0.9732], ["O", 0.1527, 0.9752, 0.5657], ["Al", 0.465, 0.6303, 0.93], ["O", 0.5709, 0.9063, 0.8513], ["O", 0.965, 0.5013, 0.887], ["O", 0.3457, 0.5045, 0.6134], ["O", 0.1119, 0.5986, 0.4717], ["O", 0.4963, 0.8454, 0.6167], ["O", 0.7649, 0.5192, 0.8552], ["Al", 0.9028, 0.9925, 0.5154], ["Al", 0.5249, 0.2925, 0.53], ["Al", 0.5529, 0.2702, 0.8594], ["O", 0.2765, 0.0831, 0.5016], ["O", 0.9919, 0.1054, 0.8873], ["O", 0.7473, 0.1151, 0.7292], ["O", 0.9142, 0.245, 0.6733], ["Al", 0.2814, 0.376, 0.6398], ["Al", 0.9766, 0.0116, 0.8404], ["O", 0.296, 0.2391, 0.7577], ["Al", 0.1743, 0.827, 0.5574], ["O", 0.5572, 0.8592, 0.7048], ["O", 0.0363, 0.0475, 0.4932], ["Al", 0.1472, 0.3798, 0.8553], ["O", 0.2675, 0.6847, 0.7293], ["O", 0.7755, 0.7565, 0.8447], ["O", 0.3881, 0.8629, 0.7811], ["O", 0.0891, 0.9452, 0.6465], ["O", 0.811, 0.4547, 0.7145], ["O", 0.5001, 0.6487, 0.5562], ["Al", 0.7065, 0.8354, 0.7038], ["O", 0.3111, 0.6043, 0.9404], ["O", 0.1082, 0.6578, 0.9802], ["O", 0.7554, 0.2823, 0.5982], ["O", 0.6636, 0.2684, 0.671], ["O", 0.2337, 0.069, 0.9066], ["Al", 0.8759, 0.742, 0.5524], ["O", 0.5974, 0.517, 0.8004], ["O", 0.3289, 0.9166, 0.6866], ["O", 0.2365, 0.8212, 0.5067], ["O", 0.718, 0.506, 0.5476], ["Al", 0.1995, 0.7164, 0.9419], ["Al", 0.7826, 0.9227, 0.6045], ["Al", 0.2465, 0.5915, 0.7788], ["O", 0.8067, 0.6161, 0.7698], ["O", 0.169, 0.2705, 0.5199], ["Al", 0.5142, 0.8668, 0.9061], ["O", 0.5099, 0.0553, 0.6361], ["O", 0.1273, 0.9457, 0.8422], ["O", 0.6657, 0.1743, 0.8755], ["Al", 0.7603, 0.7648, 0.952], ["O", 0.768, 0.0903, 0.9419], ["O", 0.3911, 0.2656, 0.6464], ["O", 0.1482, 0.5197, 0.5585]]}, "structure_after_r2scan": {"lattice_angstrom": [[11.355, 0.0, 0.0], [0.0, 11.355, 0.0], [0.0, 0.0, 31.649]], "sites_fractional": [["Ga", 0.9935, 0.9832, 0.4393], ["In", 0.2809, 0.2463, 0.467], ["Ga", 0.0028, 0.4939, 0.4389], ["In", 0.2432, 0.733, 0.4472], ["Ga", 0.5172, 0.988, 0.4382], ["In", 0.7581, 0.258, 0.4516], ["Ga", 0.5022, 0.4714, 0.4493], ["In", 0.7563, 0.7625, 0.4527], ["P", 0.1275, 0.354, 0.4083], ["P", 0.3928, 0.1349, 0.406], ["P", 0.1199, 0.8663, 0.4007], ["P", 0.3842, 0.6082, 0.4067], ["P", 0.6188, 0.3638, 0.4019], ["P", 0.8851, 0.1292, 0.4039], ["P", 0.6251, 0.8567, 0.3983], ["P", 0.8842, 0.6318, 0.4039], ["Ga", 0.0039, 0.2505, 0.3593], ["In", 0.2569, 0.0068, 0.3609], ["Ga", 0.9978, 0.7488, 0.3572], ["In", 0.2447, 0.4914, 0.3603], ["Ga", 0.499, 0.2493, 0.3577], ["In", 0.7513, 0.0009, 0.3585], ["Ga", 0.4953, 0.7398, 0.3591], ["In", 0.7495, 0.5019, 0.3599], ["P", 0.1144, 0.125, 0.3139], ["P", 0.3856, 0.375, 0.3139], ["P", 0.1144, 0.625, 0.3139], ["P", 0.3856, 0.875, 0.3139], ["P", 0.6144, 0.125, 0.3139], ["P", 0.8856, 0.375, 0.3139], ["P", 0.6144, 0.625, 0.3139], ["P", 0.8856, 0.875, 0.3139], ["Ga", 0.0, 0.0, 0.2691], ["In", 0.25, 0.25, 0.2691], ["Ga", 0.0, 0.5, 0.2691], ["In", 0.25, 0.75, 0.2691], ["Ga", 0.5, 0.0, 0.2691], ["In", 0.75, 0.25, 0.2691], ["Ga", 0.5, 0.5, 0.2691], ["In", 0.75, 0.75, 0.2691], ["P", 0.1144, 0.375, 0.2242], ["P", 0.3856, 0.125, 0.2242], ["P", 0.1144, 0.875, 0.2242], ["P", 0.3856, 0.625, 0.2242], ["P", 0.6144, 0.375, 0.2242], ["P", 0.8856, 0.125, 0.2242], ["P", 0.6144, 0.875, 0.2242], ["P", 0.8856, 0.625, 0.2242], ["Ga", 0.0, 0.25, 0.1794], ["In", 0.25, 0.0, 0.1794], ["Ga", 0.0, 0.75, 0.1794], ["In", 0.25, 0.5, 0.1794], ["Ga", 0.5, 0.25, 0.1794], ["In", 0.75, 0.0, 0.1794], ["Ga", 0.5, 0.75, 0.1794], ["In", 0.75, 0.5, 0.1794], ["P", 0.1144, 0.125, 0.1345], ["P", 0.3856, 0.375, 0.1345], ["P", 0.1144, 0.625, 0.1345], ["P", 0.3856, 0.875, 0.1345], ["P", 0.6144, 0.125, 0.1345], ["P", 0.8856, 0.375, 0.1345], ["P", 0.6144, 0.625, 0.1345], ["P", 0.8856, 0.875, 0.1345], ["Ga", 0.9987, 0.002, 0.0921], ["In", 0.2489, 0.2495, 0.0889], ["Ga", 0.998, 0.5008, 0.0891], ["In", 0.2474, 0.7536, 0.0887], ["Ga", 0.4946, 0.0061, 0.0896], ["In", 0.7448, 0.2557, 0.0893], ["Ga", 0.4981, 0.5059, 0.0909], ["In", 0.7467, 0.7521, 0.0872], ["P", 0.1236, 0.3859, 0.0443], ["P", 0.3662, 0.1095, 0.0404], ["P", 0.1019, 0.8782, 0.046], ["P", 0.3895, 0.6317, 0.0443], ["P", 0.6094, 0.3848, 0.0456], ["P", 0.8917, 0.1318, 0.0477], ["P", 0.6214, 0.9038, 0.0437], ["P", 0.8689, 0.6057, 0.0442], ["Ga", 0.0058, 0.257, 0.0045], ["In", 0.2035, 0.0053, 0.9911], ["Ga", 0.9855, 0.7394, 0.0074], ["In", 0.2617, 0.5018, 0.9963], ["Ga", 0.4697, 0.2661, 0.011], ["In", 0.7928, 0.996, 0.9981], ["Ga", 0.519, 0.7588, 0.0064], ["In", 0.7119, 0.5158, 0.9881], ["Al", 0.2119, 0.5821, 0.604], ["O", 0.3819, 0.0679, 0.8334], ["Al", 0.1241, 0.6058, 0.7048], ["O", 0.2049, 0.8669, 0.9463], ["Al", 0.6221, 0.2093, 0.7241], ["O", 0.8709, 0.0516, 0.6171], ["O", 0.6657, 0.9745, 0.5704], ["Al", 0.0255, 0.0003, 0.6014], ["Ga", 0.6025, 0.1209, 0.9299], ["O", 0.4199, 0.9051, 0.5472], ["O", 0.9152, 0.5951, 0.5262], ["O", 0.6626, 0.6948, 0.9903], ["Al", 0.3333, 0.936, 0.5017], ["Al", 0.2, 0.8953, 0.889], ["O", 0.8707, 0.8369, 0.9766], ["O", 0.128, 0.4984, 0.7478], ["O", 0.9259, 0.1088, 0.7972], ["Al", 0.1665, 0.9607, 0.6882], ["Al", 0.068, 0.607, 0.5241], ["Al", 0.6601, 0.0957, 0.5258], ["Al", 0.0986, 0.6447, 0.8469], ["O", 0.5175, 0.6469, 0.879], ["O", 0.603, 0.5458, 0.6213], ["Al", 0.3196, 0.2038, 0.7008], ["Al", 0.72, 0.453, 0.7656], ["Al", 0.1054, 0.3534, 0.5611], ["O", 0.8182, 0.1116, 0.5288], ["O", 0.1576, 0.3268, 0.6104], ["Al", 0.9512, 0.3727, 0.9201], ["O", 0.8984, 0.8988, 0.5621], ["O", 0.8129, 0.9907, 0.8585], ["Al", 0.7075, 0.8785, 0.8637], ["Al", 0.5164, 0.1857, 0.6537], ["O", 0.6002, 0.3495, 0.7462], ["Al", 0.4811, 0.4042, 0.7783], ["O", 0.3642, 0.3529, 0.9759], ["Ga", 0.8601, 0.9957, 0.7576], ["O", 0.4808, 0.0139, 0.9243], ["Al", 0.1383, 0.1039, 0.5304], ["Al", 0.8472, 0.621, 0.8737], ["O", 0.2274, 0.2605, 0.839], ["Al", 0.4213, 0.9153, 0.8261], ["O", 0.0027, 0.3448, 0.8265], ["O", 0.0304, 0.1374, 0.5728], ["O", 0.8782, 0.4046, 0.4672], ["O", 0.3537, 0.878, 0.8766], ["O", 0.5718, 0.2482, 0.9636], ["O", 0.1813, 0.1188, 0.6898], ["Al", 0.2006, 0.3606, 0.7463], ["O", 0.1412, 0.7366, 0.8891], ["Al", 0.5144, 0.9916, 0.5819], ["O", 0.0899, 0.1459, 0.9699], ["Al", 0.9454, 0.2625, 0.7852], ["Al", 0.7982, 0.3466, 0.6642], ["Al", 0.1025, 0.1603, 0.9134], ["O", 0.5489, 0.4041, 0.879], ["Al", 0.305, 0.8195, 0.7352], ["Al", 0.5979, 0.5364, 0.8533], ["O", 0.9507, 0.8798, 0.7955], ["O", 0.5183, 0.1358, 0.5514], ["Al", 0.6332, 0.6194, 0.5241], ["O", 0.4322, 0.3531, 0.4893], ["Ga", 0.8269, 0.0735, 0.6749], ["O", 0.6637, 0.2594, 0.5083], ["Al", 0.1079, 0.8554, 0.7916], ["O", 0.2503, 0.3492, 0.6939], ["O", 0.4722, 0.2739, 0.8098], ["Al", 0.8154, 0.1324, 0.8897], ["O", 0.8772, 0.8978, 0.4706], ["O", 0.8065, 0.6375, 0.927], ["Al", 0.4206, 0.7666, 0.5744], ["Al", 0.8446, 0.7404, 0.7949], ["O", 0.5385, 0.5111, 0.9539], ["O", 0.9514, 0.6634, 0.8327], ["O", 0.9481, 0.349, 0.5532], ["Al", 0.0351, 0.1781, 0.7014], ["O", 0.5358, 0.3785, 0.5744], ["O", 0.1497, 0.5775, 0.6522], ["O", 0.8028, 0.4803, 0.6313], ["O", 0.4769, 0.1596, 0.709], ["O", 0.4621, 0.7704, 0.9502], ["O", 0.0529, 0.2725, 0.7448], ["O", 0.8468, 0.2897, 0.8885], ["O", 0.1656, 0.7144, 0.8025], ["Al", 0.3328, 0.1994, 0.8081], ["Al", 0.6887, 0.4194, 0.594], ["O", 0.272, 0.7217, 0.5848], ["Al", 0.3702, 0.0832, 0.8907], ["Ga", 0.8538, 0.4471, 0.5221], ["O", 0.045, 0.7353, 0.5547], ["O", 0.1614, 0.8975, 0.7414], ["Al", 0.4788, 0.5149, 0.5915], ["O", 0.3968, 0.8896, 0.4555], ["Al", 0.7345, 0.6234, 0.6347], ["Ga", 0.8792, 0.2027, 0.5751], ["O", 0.6261, 0.0356, 0.4767], ["O", 0.9832, 0.659, 0.7123], ["O", 0.1796, 0.5151, 0.8369], ["Al", 0.8606, 0.3974, 0.8465], ["O", 0.7762, 0.8504, 0.7522], ["O", 0.7509, 0.9234, 0.662], ["Al", 0.4656, 0.9043, 0.6642], ["O", 0.7887, 0.7392, 0.6012], ["O", 0.5969, 0.5812, 0.4735], ["Ga", 0.4816, 0.3644, 0.9331], ["O", 0.7435, 0.6804, 0.6859], ["O", 0.4287, 0.226, 0.8966], ["O", 0.0957, 0.3168, 0.9067], ["O", 0.336, 0.4559, 0.7719], ["O", 0.7367, 0.7358, 0.5184], ["Al", 0.8486, 0.5945, 0.7161], ["O", 0.9583, 0.0402, 0.7118], ["O", 0.668, 0.8531, 0.918], ["O", 0.8086, 0.3457, 0.7943], ["O", 0.9148, 0.3559, 0.9723], ["O", 0.1504, 0.9673, 0.5654], ["Al", 0.4562, 0.6241, 0.9286], ["O", 0.5593, 0.8996, 0.8509], ["O", 0.9515, 0.4943, 0.8858], ["O", 0.341, 0.4929, 0.6131], ["O", 0.1086, 0.5937, 0.4713], ["O", 0.4914, 0.8315, 0.6161], ["O", 0.7515, 0.5105, 0.8538], ["Al", 0.9006, 0.987, 0.5156], ["Al", 0.5225, 0.2846, 0.5299], ["Al", 0.5404, 0.2611, 0.8588], ["O", 0.2736, 0.0768, 0.5015], ["O", 0.9806, 0.0977, 0.8867], ["O", 0.7389, 0.1038, 0.729], ["O", 0.9073, 0.2338, 0.6732], ["Al", 0.2762, 0.3639, 0.6395], ["Al", 0.9655, 0.0044, 0.8396], ["O", 0.2874, 0.2235, 0.7564], ["Al", 0.1716, 0.8191, 0.5574], ["O", 0.5491, 0.8473, 0.7039], ["O", 0.033, 0.0434, 0.4932], ["Al", 0.1348, 0.3713, 0.8535], ["O", 0.2571, 0.672, 0.7298], ["O", 0.7618, 0.7485, 0.8435], ["O", 0.3772, 0.8541, 0.7807], ["O", 0.0804, 0.9306, 0.6451], ["O", 0.7978, 0.4424, 0.7125], ["O", 0.4954, 0.638, 0.5547], ["Al", 0.6983, 0.8259, 0.7033], ["O", 0.3026, 0.5985, 0.9392], ["O", 0.1007, 0.6527, 0.98], ["O", 0.76, 0.282, 0.6019], ["O", 0.654, 0.2531, 0.67], ["O", 0.2228, 0.0621, 0.9059], ["Al", 0.8739, 0.7353, 0.5525], ["O", 0.5836, 0.5058, 0.7984], ["O", 0.319, 0.9016, 0.6858], ["O", 0.2331, 0.8141, 0.5065], ["O", 0.7143, 0.4977, 0.5461], ["Al", 0.1904, 0.7101, 0.941], ["Al", 0.778, 0.9146, 0.6047], ["Al", 0.2317, 0.5787, 0.7793], ["O", 0.7938, 0.6045, 0.7684], ["O", 0.1663, 0.2636, 0.5204], ["Al", 0.5037, 0.8625, 0.9059], ["O", 0.5003, 0.0414, 0.6352], ["O", 0.1161, 0.9376, 0.8415], ["O", 0.6535, 0.1656, 0.8749], ["Al", 0.7519, 0.7605, 0.9513], ["O", 0.7591, 0.0841, 0.9413], ["O", 0.3819, 0.2504, 0.6446], ["O", 0.1445, 0.5123, 0.558]]}, "definitions": "The barrier for holes is the channel's valence edge less the insulator's, and that for electrons is the insulator's conduction edge less the channel's. By our own rule, the glass's valence edge passes over one filled level for every 20 anions, which in oxides usually puts it 0.2 to 0.7 eV under the highest, and with nitrogen can put it further. Its conduction edge passes over up to as many empty levels that are spread over fewer than ten atoms.", "run_times": ["r²SCAN and HSE06 on the channel's crystal in our DFT code (8 atoms): 85 s on 16 vCPUs (Intel Xeon).", "melt, quench and vibrations of the glass with PET-MAD, 6 runs (125 atoms): 2,882 to 3,469 s each on 4 vCPUs (AMD EPYC).", "r²SCAN relaxation of the glass in our DFT code, 6 runs (125 atoms): 82 to 259 s each on 16 vCPUs (AMD EPYC).", "levels of the glass in our DFT code, once with HSE06 and twice with dielectric-dependent PBE0, 6 runs (125 atoms): 186 to 327 s each on 16 vCPUs (AMD EPYC).", "melt and quench of the insulator on the channel with PET-MAD, 10 runs (255 atoms): 590 to 1,757 s each on 16 vCPUs (AMD EPYC, Intel Xeon).", "r²SCAN relaxation of the stack in our DFT code, 10 runs (255 atoms): 200 to 694 s each on 16 vCPUs (AMD EPYC, Intel Xeon)."]}